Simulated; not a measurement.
{"material": "amorphous Si₀.₈Tm₀.₂O₁.₉ on 4H-SiC", "family": "amorphous insulators on GaN and silicon carbide", "design": {"channel": "4H-SiC", "host": "Si", "guest": "Tm", "share": 0.2, "nitrogen": 0}, "what": "one periodic stack of amorphous Si₀.₈Tm₀.₂O₁.₉ and 4H-SiC(0001), with two interfaces", "formula": "Tm8C120H24O88Si152", "method": "Quenched from the melt with the learned potential PET-MAD, and partly relaxed in r²SCAN (our DFT code) with the channel's inner planes held. The barriers use this stack's line-up, HSE06 edges for the channel, and dielectric-dependent PBE0 edges for the vibrating glass. The channel is two mirrored halves, whose backs are capped with hydrogen and face each other across a gap.", "check_against_measurements": {"summary": "Barriers for holes were compared with 18 photoemission values from three groups, mostly of simple oxides on GaN. A change of insulator within one group's values was 0.63 eV off, against 1.03 eV for predicting no change, but among the metal oxides alone it was hardly better than predicting no change. Barriers for electrons failed the same check (1.6 eV off, no better than no change), and oxynitrides, the interface's own dipole and the other properties are unchecked.", "properties": {"barrier for holes": {"bar": "missed, with an error in a change of 0.63 eV, where 0.5 was allowed and predicting no change gives 1.03", "least_change_taken_as_resolved": "0.65 eV"}}, "failed": {"barrier for electrons": "an error in a change of 1.63 eV, against a bar of 0.50 and 1.60 for predicting no change"}}, "known_limit": "Against 12 measured cases on GaN and SiC, ten of this method's conduction edges were within about 0.8 eV, as often high as low. MgO's was about 3 eV too low, and that of an oxide of Al and Ti 1.5 eV too high. So a change in the barrier for electrons between insulators was no better than predicting none. Where our DFT code holds a lanthanide's 4f shell in the core, it uses pslibrary's PAW files with an added f projector. That projector was set by agreement with VASP, so a repeat in VASP isn't wholly independent.", "caveats": ["The learned potential treated Tm as Lu. DFT has Tm with its 4f shell in the core, so the edges leave out any 4f levels.", "By our own rule, a cell is partly crystallised if its cations' strongest Bragg peak is over half a perfect crystal's. Glassy ones have 0.15 to 0.4 of it, and some lie between.", "The hybrid's gaps of these glasses can miss those of real films by about 2 eV either way. Silica's is 9.9 eV against a measured 8.9 (Afanas'ev and Stesmans, 2000), and MgO's barriers on GaN are 2.3 eV for holes and 0.1 for electrons, against a measured 1.2 and 2.8 (Supardan and colleagues, 2019)."], "against_photoemission": "This very pair wasn't compared. In the check's SiO₂ on 4H-SiC, the insulator's conduction edge over the channel's valence edge is 0.13 eV above one group's measured value, and the barrier for holes is 0.88 eV above one group's measured value. This design may miss by another amount.", "quench_ps": 13.8, "partly_crystallised": false, "strongest_bragg_peak_of_the_cations": 0.27, "barriers_ev": {"electrons": 2.168, "holes": 3.099}, "r2scan_gap_at_one_k_point_ev": 1.447, "largest_force_left_ev_angstrom": 0.072, "structure_from_learned_potential": {"lattice_angstrom": [[9.228, 5.328, 0.0], [-9.228, 5.328, 0.0], [0.0, 0.0, 48.102]], "sites_fractional": [["Si", 0.9979, 0.4983, 0.5695], ["Si", 0.1622, 0.8339, 0.569], ["Si", 0.0002, 0.0027, 0.5675], ["Si", 0.1648, 0.3339, 0.5678], ["Si", 0.3262, 0.6656, 0.5705], ["Si", 0.3369, 0.1677, 0.57], ["Si", 0.5001, 0.5084, 0.5698], ["Si", 0.665, 0.8379, 0.5681], ["Si", 0.497, 0.9995, 0.5692], ["Si", 0.6636, 0.3374, 0.5707], ["Si", 0.8333, 0.6784, 0.5705], ["Si", 0.833, 0.169, 0.5685], ["C", 0.1626, 0.666, 0.5567], ["C", 0.3321, 0.0011, 0.5562], ["C", 0.1701, 0.1684, 0.557], ["C", 0.3318, 0.5024, 0.5569], ["C", 0.4956, 0.8317, 0.557], ["C", 0.4989, 0.3382, 0.5574], ["C", 0.6659, 0.671, 0.5562], ["C", 0.8322, 0.0033, 0.5555], ["C", 0.6654, 0.1699, 0.5574], ["C", 0.8319, 0.5055, 0.559], ["C", 0.9984, 0.8356, 0.5554], ["C", 0.9979, 0.3336, 0.5551], ["Si", 0.166, 0.6662, 0.5174], ["Si", 0.3331, 0.0003, 0.5172], ["Si", 0.1677, 0.1667, 0.5172], ["Si", 0.3333, 0.5008, 0.5173], ["Si", 0.4988, 0.8325, 0.5174], ["Si", 0.4997, 0.3341, 0.5176], ["Si", 0.6667, 0.6673, 0.5171], ["Si", 0.833, 0.0006, 0.5167], ["Si", 0.6665, 0.1675, 0.5175], ["Si", 0.833, 0.5013, 0.5181], ["Si", 0.9994, 0.8332, 0.5168], ["Si", 0.9995, 0.3333, 0.5166], ["C", 0.1667, 0.5, 0.5044], ["C", 0.3333, 0.8333, 0.5044], ["C", 0.1667, 1.0, 0.5044], ["C", 0.3333, 0.3333, 0.5044], ["C", 0.5, 0.6667, 0.5044], ["C", 0.5, 0.1667, 0.5044], ["C", 0.6667, 0.5, 0.5044], ["C", 0.8333, 0.8333, 0.5044], ["C", 0.6667, 1.0, 0.5044], ["C", 0.8333, 0.3333, 0.5044], ["C", 0.0, 0.6667, 0.5044], ["C", 0.0, 0.1667, 0.5044], ["Si", 0.1667, 0.5, 0.465], ["Si", 0.3333, 0.8333, 0.465], ["Si", 0.1667, 1.0, 0.465], ["Si", 0.3333, 0.3333, 0.465], ["Si", 0.5, 0.6667, 0.465], ["Si", 0.5, 0.1667, 0.465], ["Si", 0.6667, 0.5, 0.465], ["Si", 0.8333, 0.8333, 0.465], ["Si", 0.6667, 1.0, 0.465], ["Si", 0.8333, 0.3333, 0.465], ["Si", 0.0, 0.6667, 0.465], ["Si", 0.0, 0.1667, 0.465], ["C", 0.1667, 0.6667, 0.4519], ["C", 0.3333, 0.0, 0.4519], ["C", 0.1667, 0.1667, 0.4519], ["C", 0.3333, 0.5, 0.4519], ["C", 0.5, 0.8333, 0.4519], ["C", 0.5, 0.3333, 0.4519], ["C", 0.6667, 0.6667, 0.4519], ["C", 0.8333, 0.0, 0.4519], ["C", 0.6667, 0.1667, 0.4519], ["C", 0.8333, 0.5, 0.4519], ["C", 0.0, 0.8333, 0.4519], ["C", 0.0, 0.3333, 0.4519], ["Si", 0.1667, 0.6667, 0.4127], ["Si", 0.3333, 0.0, 0.4127], ["Si", 0.1667, 0.1667, 0.4127], ["Si", 0.3333, 0.5, 0.4127], ["Si", 0.5, 0.8333, 0.4127], ["Si", 0.5, 0.3333, 0.4127], ["Si", 0.6667, 0.6667, 0.4127], ["Si", 0.8333, 0.0, 0.4127], ["Si", 0.6667, 0.1667, 0.4127], ["Si", 0.8333, 0.5, 0.4127], ["Si", 0.0, 0.8333, 0.4127], ["Si", 0.0, 0.3333, 0.4127], ["C", 1.0, 0.5, 0.3997], ["C", 0.1667, 0.8333, 0.3997], ["C", 0.0, 0.0, 0.3997], ["C", 0.1667, 0.3333, 0.3997], ["C", 0.3333, 0.6667, 0.3997], ["C", 0.3333, 0.1667, 0.3997], ["C", 0.5, 0.5, 0.3997], ["C", 0.6667, 0.8333, 0.3997], ["C", 0.5, 1.0, 0.3997], ["C", 0.6667, 0.3333, 0.3997], ["C", 0.8333, 0.6667, 0.3997], ["C", 0.8333, 0.1667, 0.3997], ["Si", 1.0, 0.5, 0.3603], ["Si", 0.1667, 0.8333, 0.3603], ["Si", 0.0, 0.0, 0.3603], ["Si", 0.1667, 0.3333, 0.3603], ["Si", 0.3333, 0.6667, 0.3603], ["Si", 0.3333, 0.1667, 0.3603], ["Si", 0.5, 0.5, 0.3603], ["Si", 0.6667, 0.8333, 0.3603], ["Si", 0.5, 1.0, 0.3603], ["Si", 0.6667, 0.3333, 0.3603], ["Si", 0.8333, 0.6667, 0.3603], ["Si", 0.8333, 0.1667, 0.3603], ["C", 0.1667, 0.6667, 0.3472], ["C", 0.3333, 0.0, 0.3472], ["C", 0.1667, 0.1667, 0.3472], ["C", 0.3333, 0.5, 0.3472], ["C", 0.5, 0.8333, 0.3472], ["C", 0.5, 0.3333, 0.3472], ["C", 0.6667, 0.6667, 0.3472], ["C", 0.8333, 0.0, 0.3472], ["C", 0.6667, 0.1667, 0.3472], ["C", 0.8333, 0.5, 0.3472], ["C", 0.0, 0.8333, 0.3472], ["C", 0.0, 0.3333, 0.3472], ["H", 0.1667, 0.6667, 0.325], ["H", 0.3333, 0.0, 0.325], ["H", 0.1667, 0.1667, 0.325], ["H", 0.3333, 0.5, 0.325], ["H", 0.5, 0.8333, 0.325], ["H", 0.5, 0.3333, 0.325], ["H", 0.6667, 0.6667, 0.325], ["H", 0.8333, 0.0, 0.325], ["H", 0.6667, 0.1667, 0.325], ["H", 0.8333, 0.5, 0.325], ["H", 0.0, 0.8333, 0.325], ["H", 0.0, 0.3333, 0.325], ["Si", 0.9887, 0.4922, 0.0006], ["Si", 0.1751, 0.847, 0.9969], ["Si", 0.999, 0.0049, 0.9971], ["Si", 0.1642, 0.3432, 0.9974], ["Si", 0.3369, 0.6686, 1.0], ["Si", 0.3336, 0.1696, 0.9998], ["Si", 0.5001, 0.5041, 0.0006], ["Si", 0.6639, 0.8327, 0.9996], ["Si", 0.5005, 0.0007, 0.0009], ["Si", 0.6618, 0.3342, 0.0027], ["Si", 0.8375, 0.6692, 0.9983], ["Si", 0.8276, 0.167, 0.0009], ["C", 0.164, 0.6677, 0.009], ["C", 0.3347, 0.0038, 0.0137], ["C", 0.165, 0.1719, 0.0109], ["C", 0.3331, 0.5026, 0.0133], ["C", 0.4995, 0.8328, 0.0139], ["C", 0.497, 0.3367, 0.0133], ["C", 0.6702, 0.6696, 0.0126], ["C", 0.8308, 0.0004, 0.0115], ["C", 0.6645, 0.1681, 0.0147], ["C", 0.8312, 0.5024, 0.014], ["C", 0.0039, 0.8392, 0.0109], ["C", 0.9958, 0.3321, 0.0137], ["Si", 0.1662, 0.6672, 0.0513], ["Si", 0.333, 0.0004, 0.0524], ["Si", 0.1659, 0.1676, 0.0512], ["Si", 0.3332, 0.5002, 0.0523], ["Si", 0.5, 0.8327, 0.0526], ["Si", 0.499, 0.3338, 0.0526], ["Si", 0.6676, 0.6674, 0.0521], ["Si", 0.833, 0.9998, 0.0518], ["Si", 0.6664, 0.1667, 0.0531], ["Si", 0.8332, 0.5007, 0.0528], ["Si", 0.0012, 0.835, 0.0512], ["Si", 0.9994, 0.3329, 0.0525], ["C", 0.1667, 0.5, 0.0653], ["C", 0.3333, 0.8333, 0.0653], ["C", 0.1667, 1.0, 0.0653], ["C", 0.3333, 0.3333, 0.0653], ["C", 0.5, 0.6667, 0.0653], ["C", 0.5, 0.1667, 0.0653], ["C", 0.6667, 0.5, 0.0653], ["C", 0.8333, 0.8333, 0.0653], ["C", 0.6667, 1.0, 0.0653], ["C", 0.8333, 0.3333, 0.0653], ["C", 0.0, 0.6667, 0.0653], ["C", 0.0, 0.1667, 0.0653], ["Si", 0.1667, 0.5, 0.1047], ["Si", 0.3333, 0.8333, 0.1047], ["Si", 0.1667, 1.0, 0.1047], ["Si", 0.3333, 0.3333, 0.1047], ["Si", 0.5, 0.6667, 0.1047], ["Si", 0.5, 0.1667, 0.1047], ["Si", 0.6667, 0.5, 0.1047], ["Si", 0.8333, 0.8333, 0.1047], ["Si", 0.6667, 1.0, 0.1047], ["Si", 0.8333, 0.3333, 0.1047], ["Si", 0.0, 0.6667, 0.1047], ["Si", 0.0, 0.1667, 0.1047], ["C", 0.1667, 0.6667, 0.1178], ["C", 0.3333, 0.0, 0.1178], ["C", 0.1667, 0.1667, 0.1178], ["C", 0.3333, 0.5, 0.1178], ["C", 0.5, 0.8333, 0.1178], ["C", 0.5, 0.3333, 0.1178], ["C", 0.6667, 0.6667, 0.1178], ["C", 0.8333, 0.0, 0.1178], ["C", 0.6667, 0.1667, 0.1178], ["C", 0.8333, 0.5, 0.1178], ["C", 0.0, 0.8333, 0.1178], ["C", 0.0, 0.3333, 0.1178], ["Si", 0.1667, 0.6667, 0.157], ["Si", 0.3333, 0.0, 0.157], ["Si", 0.1667, 0.1667, 0.157], ["Si", 0.3333, 0.5, 0.157], ["Si", 0.5, 0.8333, 0.157], ["Si", 0.5, 0.3333, 0.157], ["Si", 0.6667, 0.6667, 0.157], ["Si", 0.8333, 0.0, 0.157], ["Si", 0.6667, 0.1667, 0.157], ["Si", 0.8333, 0.5, 0.157], ["Si", 0.0, 0.8333, 0.157], ["Si", 0.0, 0.3333, 0.157], ["C", 1.0, 0.5, 0.17], ["C", 0.1667, 0.8333, 0.17], ["C", 0.0, 0.0, 0.17], ["C", 0.1667, 0.3333, 0.17], ["C", 0.3333, 0.6667, 0.17], ["C", 0.3333, 0.1667, 0.17], ["C", 0.5, 0.5, 0.17], ["C", 0.6667, 0.8333, 0.17], ["C", 0.5, 1.0, 0.17], ["C", 0.6667, 0.3333, 0.17], ["C", 0.8333, 0.6667, 0.17], ["C", 0.8333, 0.1667, 0.17], ["Si", 1.0, 0.5, 0.2094], ["Si", 0.1667, 0.8333, 0.2094], ["Si", 0.0, 0.0, 0.2094], ["Si", 0.1667, 0.3333, 0.2094], ["Si", 0.3333, 0.6667, 0.2094], ["Si", 0.3333, 0.1667, 0.2094], ["Si", 0.5, 0.5, 0.2094], ["Si", 0.6667, 0.8333, 0.2094], ["Si", 0.5, 1.0, 0.2094], ["Si", 0.6667, 0.3333, 0.2094], ["Si", 0.8333, 0.6667, 0.2094], ["Si", 0.8333, 0.1667, 0.2094], ["C", 0.1667, 0.6667, 0.2225], ["C", 0.3333, 0.0, 0.2225], ["C", 0.1667, 0.1667, 0.2225], ["C", 0.3333, 0.5, 0.2225], ["C", 0.5, 0.8333, 0.2225], ["C", 0.5, 0.3333, 0.2225], ["C", 0.6667, 0.6667, 0.2225], ["C", 0.8333, 0.0, 0.2225], ["C", 0.6667, 0.1667, 0.2225], ["C", 0.8333, 0.5, 0.2225], ["C", 0.0, 0.8333, 0.2225], ["C", 0.0, 0.3333, 0.2225], ["H", 0.1667, 0.6667, 0.2447], ["H", 0.3333, 0.0, 0.2447], ["H", 0.1667, 0.1667, 0.2447], ["H", 0.3333, 0.5, 0.2447], ["H", 0.5, 0.8333, 0.2447], ["H", 0.5, 0.3333, 0.2447], ["H", 0.6667, 0.6667, 0.2447], ["H", 0.8333, 0.0, 0.2447], ["H", 0.6667, 0.1667, 0.2447], ["H", 0.8333, 0.5, 0.2447], ["H", 0.0, 0.8333, 0.2447], ["H", 0.0, 0.3333, 0.2447], ["O", 0.7432, 0.2675, 0.9237], ["Si", 0.0034, 0.3256, 0.615], ["O", 0.2115, 0.974, 0.7914], ["O", 0.3453, 0.5484, 0.766], ["O", 0.939, 0.031, 0.7366], ["O", 0.1574, 0.3794, 0.9655], ["O", 0.8716, 0.6563, 0.7495], ["Si", 0.3717, 0.5965, 0.7985], ["Tm", 0.1484, 0.5502, 0.9392], ["O", 0.3594, 0.6712, 0.9648], ["Si", 0.8645, 0.1009, 0.8863], ["O", 0.5027, 0.5239, 0.9665], ["Si", 0.5061, 0.664, 0.9525], ["O", 0.7844, 0.1542, 0.6687], ["Tm", 0.6353, 0.9963, 0.6402], ["O", 0.1886, 0.0761, 0.7428], ["Tm", 0.6032, 0.0359, 0.9291], ["O", 0.4946, 0.6597, 0.9194], ["Si", 0.9456, 0.2205, 0.7933], ["Si", 0.2303, 0.7347, 0.7252], ["Si", 0.3793, 0.5078, 0.9015], ["O", 0.5227, 0.2885, 0.8094], ["O", 0.1544, 0.6256, 0.6523], ["Si", 0.3118, 0.4024, 0.8464], ["O", 0.4691, 0.3651, 0.6438], ["Si", 0.957, 0.005, 0.8305], ["O", 0.3082, 0.655, 0.6044], ["O", 0.8375, 0.9328, 0.6453], ["O", 0.167, 0.569, 0.7351], ["O", 0.1709, 0.036, 0.924], ["O", 0.4936, 0.39, 0.7581], ["O", 0.6665, 0.3315, 0.9688], ["Si", 0.0295, 0.6003, 0.6749], ["O", 0.7448, 0.5364, 0.9165], ["O", 0.5103, 0.1412, 0.6457], ["O", 0.1614, 0.7878, 0.8319], ["Si", 0.2833, 0.0247, 0.7614], ["O", 0.0891, 0.9807, 0.8376], ["Si", 0.9934, 0.3502, 0.8494], ["O", 0.0284, 0.6491, 0.9266], ["O", 0.3601, 0.1651, 0.6049], ["O", 0.3834, 0.568, 0.6482], ["O", 0.7428, 0.8308, 0.7661], ["O", 0.9646, 0.0932, 0.9114], ["O", 0.3718, 0.0532, 0.8374], ["O", 0.2239, 0.8599, 0.7447], ["O", 0.9486, 0.4546, 0.9663], ["O", 0.6858, 0.8568, 0.6026], ["Tm", 0.0152, 0.8507, 0.7254], ["Si", 0.8859, 0.6637, 0.9308], ["Si", 0.191, 0.4449, 0.7517], ["O", 0.4558, 0.1324, 0.7628], ["O", 0.1578, 0.8352, 0.6022], ["O", 0.9791, 0.5983, 0.7957], ["Tm", 0.6298, 0.5653, 0.7345], ["O", 0.5073, 0.533, 0.6035], ["Si", 0.2941, 0.0364, 0.9435], ["O", 0.0005, 0.2173, 0.699], ["O", 0.6464, 0.3378, 0.6049], ["O", 0.3885, 0.8135, 0.7118], ["O", 0.6429, 0.8137, 0.9649], ["O", 0.2453, 0.6337, 0.8059], ["O", 0.5824, 0.288, 0.8647], ["O", 0.3376, 0.2677, 0.8483], ["O", 0.1445, 0.3277, 0.6015], ["Si", 0.8343, 0.5653, 0.779], ["O", 0.7283, 0.3923, 0.7723], ["O", 0.9549, 0.4382, 0.687], ["Si", 0.7026, 0.7542, 0.7974], ["O", 0.8316, 0.7179, 0.604], ["O", 0.1403, 0.3425, 0.8478], ["O", 0.6107, 0.8707, 0.6782], ["O", 0.2232, 0.4919, 0.9064], ["Si", 0.2127, 0.9532, 0.8253], ["O", 0.0318, 0.3282, 0.6474], ["Tm", 0.5756, 0.334, 0.9069], ["O", 0.9852, 0.9954, 0.6012], ["Tm", 0.3149, 0.955, 0.6304], ["O", 0.0077, 0.1175, 0.8038], ["O", 0.4066, 0.534, 0.8675], ["O", 0.9048, 0.0489, 0.8575], ["Tm", 0.8465, 0.985, 0.6874], ["O", 0.9878, 0.0084, 0.9634], ["O", 0.6992, 0.0059, 0.8946], ["Si", 0.7613, 0.6272, 0.6771], ["O", 0.0342, 0.5175, 0.8451], ["O", 0.6747, 0.9565, 0.727], ["O", 0.662, 0.6351, 0.6515], ["O", 0.2086, 0.8844, 0.9633], ["O", 0.0871, 0.0434, 0.6963], ["O", 0.8484, 0.6636, 0.9651], ["Si", 0.4646, 0.2301, 0.8412], ["O", 0.8056, 0.1146, 0.7732], ["Si", 0.838, 0.8669, 0.6159], ["Si", 0.0037, 0.989, 0.9297], ["O", 0.7245, 0.6148, 0.7937], ["O", 0.1996, 0.3232, 0.7325], ["O", 0.5266, 0.6684, 0.718], ["O", 0.8088, 0.1761, 0.9666], ["O", 0.4097, 0.3815, 0.9095], ["O", 0.8308, 0.7748, 0.6969], ["O", 0.9076, 0.6338, 0.6629], ["O", 0.3447, 0.1683, 0.9662], ["Si", 0.5425, 0.817, 0.7087], ["O", 0.9086, 0.2688, 0.8771], ["O", 0.429, 0.0766, 0.9225], ["O", 0.5395, 0.7249, 0.8018], ["O", 0.4041, 0.8329, 0.6462], ["O", 0.8151, 0.8585, 0.8196], ["O", 0.4949, 0.9929, 0.6027], ["Si", 0.1029, 0.156, 0.7215], ["O", 0.9943, 0.4655, 0.6032], ["O", 0.9058, 0.8214, 0.921], ["O", 0.67, 0.4939, 0.6969], ["O", 0.5061, 0.9912, 0.9682], ["O", 0.8501, 0.1823, 0.6036], ["O", 0.3587, 0.4618, 0.815], ["Si", 0.1023, 0.6296, 0.8197], ["Si", 0.785, 0.9867, 0.7529], ["Si", 0.311, 0.6636, 0.6383], ["O", 0.0586, 0.3535, 0.7732], ["Si", 0.941, 0.2876, 0.6766], ["O", 0.9008, 0.277, 0.8202], ["Si", 0.5478, 0.3019, 0.7765], ["Si", 0.5051, 0.5289, 0.6375], ["O", 0.1092, 0.7212, 0.7009], ["Si", 0.5078, 0.2607, 0.6261], ["Si", 0.7965, 0.3158, 0.9547]]}, "structure_after_r2scan": {"lattice_angstrom": [[9.228, 5.328, 0.0], [-9.228, 5.328, 0.0], [0.0, 0.0, 48.102]], "sites_fractional": [["Si", 0.0001, 0.4955, 0.5703], ["Si", 0.164, 0.8314, 0.5694], ["Si", 0.0021, 0.0005, 0.5676], ["Si", 0.1671, 0.3318, 0.5682], ["Si", 0.3293, 0.6633, 0.5708], ["Si", 0.3389, 0.1648, 0.5702], ["Si", 0.5028, 0.5052, 0.5701], ["Si", 0.6674, 0.8354, 0.5685], ["Si", 0.4993, 0.9962, 0.5698], ["Si", 0.6654, 0.3346, 0.5709], ["Si", 0.8356, 0.6748, 0.5704], ["Si", 0.8343, 0.1664, 0.5688], ["C", 0.1647, 0.6637, 0.5572], ["C", 0.3341, 0.9984, 0.5565], ["C", 0.1718, 0.1666, 0.5572], ["C", 0.3342, 0.5002, 0.5572], ["C", 0.4981, 0.8295, 0.5571], ["C", 0.5008, 0.3357, 0.5575], ["C", 0.6677, 0.6686, 0.5564], ["C", 0.8338, 0.0013, 0.5556], ["C", 0.6668, 0.1675, 0.5577], ["C", 0.834, 0.5026, 0.5592], ["C", 0.0007, 0.8338, 0.5555], ["C", 0.9998, 0.3317, 0.5554], ["Si", 0.1662, 0.6657, 0.5177], ["Si", 0.3334, 0.9997, 0.5174], ["Si", 0.1681, 0.1664, 0.5173], ["Si", 0.3337, 0.5004, 0.5175], ["Si", 0.4992, 0.832, 0.5175], ["Si", 0.4999, 0.3336, 0.5177], ["Si", 0.6669, 0.667, 0.5173], ["Si", 0.8331, 0.0003, 0.5168], ["Si", 0.6666, 0.1669, 0.5177], ["Si", 0.8335, 0.5008, 0.5182], ["Si", 0.9999, 0.8329, 0.5169], ["Si", 0.9997, 0.3331, 0.5168], ["C", 0.1667, 0.5, 0.5044], ["C", 0.3333, 0.8333, 0.5044], ["C", 0.1667, 1.0, 0.5044], ["C", 0.3333, 0.3333, 0.5044], ["C", 0.5, 0.6667, 0.5044], ["C", 0.5, 0.1667, 0.5044], ["C", 0.6667, 0.5, 0.5044], ["C", 0.8333, 0.8333, 0.5044], ["C", 0.6667, 1.0, 0.5044], ["C", 0.8333, 0.3333, 0.5044], ["C", 0.0, 0.6667, 0.5044], ["C", 0.0, 0.1667, 0.5044], ["Si", 0.1667, 0.5, 0.465], ["Si", 0.3333, 0.8333, 0.465], ["Si", 0.1667, 1.0, 0.465], ["Si", 0.3333, 0.3333, 0.465], ["Si", 0.5, 0.6667, 0.465], ["Si", 0.5, 0.1667, 0.465], ["Si", 0.6667, 0.5, 0.465], ["Si", 0.8333, 0.8333, 0.465], ["Si", 0.6667, 1.0, 0.465], ["Si", 0.8333, 0.3333, 0.465], ["Si", 0.0, 0.6667, 0.465], ["Si", 0.0, 0.1667, 0.465], ["C", 0.1667, 0.6667, 0.4519], ["C", 0.3333, 0.0, 0.4519], ["C", 0.1667, 0.1667, 0.4519], ["C", 0.3333, 0.5, 0.4519], ["C", 0.5, 0.8333, 0.4519], ["C", 0.5, 0.3333, 0.4519], ["C", 0.6667, 0.6667, 0.4519], ["C", 0.8333, 0.0, 0.4519], ["C", 0.6667, 0.1667, 0.4519], ["C", 0.8333, 0.5, 0.4519], ["C", 0.0, 0.8333, 0.4519], ["C", 0.0, 0.3333, 0.4519], ["Si", 0.1667, 0.6667, 0.4127], ["Si", 0.3333, 0.0, 0.4127], ["Si", 0.1667, 0.1667, 0.4127], ["Si", 0.3333, 0.5, 0.4127], ["Si", 0.5, 0.8333, 0.4127], ["Si", 0.5, 0.3333, 0.4127], ["Si", 0.6667, 0.6667, 0.4127], ["Si", 0.8333, 0.0, 0.4127], ["Si", 0.6667, 0.1667, 0.4127], ["Si", 0.8333, 0.5, 0.4127], ["Si", 0.0, 0.8333, 0.4127], ["Si", 0.0, 0.3333, 0.4127], ["C", 1.0, 0.5, 0.3997], ["C", 0.1667, 0.8333, 0.3997], ["C", 0.0, 0.0, 0.3997], ["C", 0.1667, 0.3333, 0.3997], ["C", 0.3333, 0.6667, 0.3997], ["C", 0.3333, 0.1667, 0.3997], ["C", 0.5, 0.5, 0.3997], ["C", 0.6667, 0.8333, 0.3997], ["C", 0.5, 1.0, 0.3997], ["C", 0.6667, 0.3333, 0.3997], ["C", 0.8333, 0.6667, 0.3997], ["C", 0.8333, 0.1667, 0.3997], ["Si", 1.0, 0.5, 0.3603], ["Si", 0.1667, 0.8333, 0.3603], ["Si", 0.0, 0.0, 0.3603], ["Si", 0.1667, 0.3333, 0.3603], ["Si", 0.3333, 0.6667, 0.3603], ["Si", 0.3333, 0.1667, 0.3603], ["Si", 0.5, 0.5, 0.3603], ["Si", 0.6667, 0.8333, 0.3603], ["Si", 0.5, 1.0, 0.3603], ["Si", 0.6667, 0.3333, 0.3603], ["Si", 0.8333, 0.6667, 0.3603], ["Si", 0.8333, 0.1667, 0.3603], ["C", 0.1667, 0.6667, 0.3472], ["C", 0.3333, 0.0, 0.3472], ["C", 0.1667, 0.1667, 0.3472], ["C", 0.3333, 0.5, 0.3472], ["C", 0.5, 0.8333, 0.3472], ["C", 0.5, 0.3333, 0.3472], ["C", 0.6667, 0.6667, 0.3472], ["C", 0.8333, 0.0, 0.3472], ["C", 0.6667, 0.1667, 0.3472], ["C", 0.8333, 0.5, 0.3472], ["C", 0.0, 0.8333, 0.3472], ["C", 0.0, 0.3333, 0.3472], ["H", 0.1667, 0.6667, 0.325], ["H", 0.3333, 0.0, 0.325], ["H", 0.1667, 0.1667, 0.325], ["H", 0.3333, 0.5, 0.325], ["H", 0.5, 0.8333, 0.325], ["H", 0.5, 0.3333, 0.325], ["H", 0.6667, 0.6667, 0.325], ["H", 0.8333, 0.0, 0.325], ["H", 0.6667, 0.1667, 0.325], ["H", 0.8333, 0.5, 0.325], ["H", 0.0, 0.8333, 0.325], ["H", 0.0, 0.3333, 0.325], ["Si", 0.989, 0.4899, 0.0007], ["Si", 0.1746, 0.8444, 0.9975], ["Si", 0.9988, 0.0015, 0.9976], ["Si", 0.1643, 0.34, 0.998], ["Si", 0.3365, 0.6663, 0.0002], ["Si", 0.3338, 0.1671, 0.0001], ["Si", 0.5001, 0.5018, 0.0009], ["Si", 0.6633, 0.8302, 0.9997], ["Si", 0.4999, 0.9983, 0.0014], ["Si", 0.6624, 0.3317, 0.0026], ["Si", 0.8377, 0.6665, 0.9986], ["Si", 0.8279, 0.1644, 0.0015], ["C", 0.1639, 0.6656, 0.0091], ["C", 0.3345, 0.0018, 0.014], ["C", 0.1651, 0.1692, 0.011], ["C", 0.3332, 0.5005, 0.0136], ["C", 0.4993, 0.8308, 0.014], ["C", 0.4976, 0.3346, 0.0132], ["C", 0.6705, 0.6677, 0.0126], ["C", 0.8308, 0.9978, 0.0117], ["C", 0.6644, 0.166, 0.0149], ["C", 0.8311, 0.4999, 0.014], ["C", 0.0033, 0.8365, 0.0113], ["C", 0.9961, 0.33, 0.0139], ["Si", 0.166, 0.6666, 0.0513], ["Si", 0.333, 0.0001, 0.0524], ["Si", 0.166, 0.1671, 0.0512], ["Si", 0.3332, 0.4999, 0.0523], ["Si", 0.5, 0.8323, 0.0526], ["Si", 0.4992, 0.3335, 0.0525], ["Si", 0.6678, 0.6672, 0.052], ["Si", 0.8328, 0.9992, 0.0518], ["Si", 0.6662, 0.1664, 0.0531], ["Si", 0.8331, 0.5001, 0.0526], ["Si", 0.0012, 0.8345, 0.0512], ["Si", 0.9993, 0.3324, 0.0525], ["C", 0.1667, 0.5, 0.0653], ["C", 0.3333, 0.8333, 0.0653], ["C", 0.1667, 1.0, 0.0653], ["C", 0.3333, 0.3333, 0.0653], ["C", 0.5, 0.6667, 0.0653], ["C", 0.5, 0.1667, 0.0653], ["C", 0.6667, 0.5, 0.0653], ["C", 0.8333, 0.8333, 0.0653], ["C", 0.6667, 1.0, 0.0653], ["C", 0.8333, 0.3333, 0.0653], ["C", 0.0, 0.6667, 0.0653], ["C", 0.0, 0.1667, 0.0653], ["Si", 0.1667, 0.5, 0.1047], ["Si", 0.3333, 0.8333, 0.1047], ["Si", 0.1667, 1.0, 0.1047], ["Si", 0.3333, 0.3333, 0.1047], ["Si", 0.5, 0.6667, 0.1047], ["Si", 0.5, 0.1667, 0.1047], ["Si", 0.6667, 0.5, 0.1047], ["Si", 0.8333, 0.8333, 0.1047], ["Si", 0.6667, 1.0, 0.1047], ["Si", 0.8333, 0.3333, 0.1047], ["Si", 0.0, 0.6667, 0.1047], ["Si", 0.0, 0.1667, 0.1047], ["C", 0.1667, 0.6667, 0.1178], ["C", 0.3333, 0.0, 0.1178], ["C", 0.1667, 0.1667, 0.1178], ["C", 0.3333, 0.5, 0.1178], ["C", 0.5, 0.8333, 0.1178], ["C", 0.5, 0.3333, 0.1178], ["C", 0.6667, 0.6667, 0.1178], ["C", 0.8333, 0.0, 0.1178], ["C", 0.6667, 0.1667, 0.1178], ["C", 0.8333, 0.5, 0.1178], ["C", 0.0, 0.8333, 0.1178], ["C", 0.0, 0.3333, 0.1178], ["Si", 0.1667, 0.6667, 0.157], ["Si", 0.3333, 0.0, 0.157], ["Si", 0.1667, 0.1667, 0.157], ["Si", 0.3333, 0.5, 0.157], ["Si", 0.5, 0.8333, 0.157], ["Si", 0.5, 0.3333, 0.157], ["Si", 0.6667, 0.6667, 0.157], ["Si", 0.8333, 0.0, 0.157], ["Si", 0.6667, 0.1667, 0.157], ["Si", 0.8333, 0.5, 0.157], ["Si", 0.0, 0.8333, 0.157], ["Si", 0.0, 0.3333, 0.157], ["C", 1.0, 0.5, 0.17], ["C", 0.1667, 0.8333, 0.17], ["C", 0.0, 0.0, 0.17], ["C", 0.1667, 0.3333, 0.17], ["C", 0.3333, 0.6667, 0.17], ["C", 0.3333, 0.1667, 0.17], ["C", 0.5, 0.5, 0.17], ["C", 0.6667, 0.8333, 0.17], ["C", 0.5, 1.0, 0.17], ["C", 0.6667, 0.3333, 0.17], ["C", 0.8333, 0.6667, 0.17], ["C", 0.8333, 0.1667, 0.17], ["Si", 1.0, 0.5, 0.2094], ["Si", 0.1667, 0.8333, 0.2094], ["Si", 0.0, 0.0, 0.2094], ["Si", 0.1667, 0.3333, 0.2094], ["Si", 0.3333, 0.6667, 0.2094], ["Si", 0.3333, 0.1667, 0.2094], ["Si", 0.5, 0.5, 0.2094], ["Si", 0.6667, 0.8333, 0.2094], ["Si", 0.5, 1.0, 0.2094], ["Si", 0.6667, 0.3333, 0.2094], ["Si", 0.8333, 0.6667, 0.2094], ["Si", 0.8333, 0.1667, 0.2094], ["C", 0.1667, 0.6667, 0.2225], ["C", 0.3333, 0.0, 0.2225], ["C", 0.1667, 0.1667, 0.2225], ["C", 0.3333, 0.5, 0.2225], ["C", 0.5, 0.8333, 0.2225], ["C", 0.5, 0.3333, 0.2225], ["C", 0.6667, 0.6667, 0.2225], ["C", 0.8333, 0.0, 0.2225], ["C", 0.6667, 0.1667, 0.2225], ["C", 0.8333, 0.5, 0.2225], ["C", 0.0, 0.8333, 0.2225], ["C", 0.0, 0.3333, 0.2225], ["H", 0.1667, 0.6667, 0.2447], ["H", 0.3333, 0.0, 0.2447], ["H", 0.1667, 0.1667, 0.2447], ["H", 0.3333, 0.5, 0.2447], ["H", 0.5, 0.8333, 0.2447], ["H", 0.5, 0.3333, 0.2447], ["H", 0.6667, 0.6667, 0.2447], ["H", 0.8333, 0.0, 0.2447], ["H", 0.6667, 0.1667, 0.2447], ["H", 0.8333, 0.5, 0.2447], ["H", 0.0, 0.8333, 0.2447], ["H", 0.0, 0.3333, 0.2447], ["O", 0.7464, 0.2572, 0.9237], ["Si", 0.005, 0.3193, 0.6154], ["O", 0.2145, 0.9496, 0.7929], ["O", 0.354, 0.5149, 0.7665], ["O", 0.9486, 0.0042, 0.7376], ["O", 0.1583, 0.3759, 0.9661], ["O", 0.8773, 0.6203, 0.7499], ["Si", 0.3773, 0.5643, 0.799], ["Tm", 0.1495, 0.5396, 0.939], ["O", 0.359, 0.6669, 0.965], ["Si", 0.8577, 0.0749, 0.8863], ["O", 0.5027, 0.5207, 0.9669], ["Si", 0.5039, 0.658, 0.9525], ["O", 0.7875, 0.1308, 0.6712], ["Tm", 0.6387, 0.9839, 0.6412], ["O", 0.1957, 0.0417, 0.7434], ["Tm", 0.605, 0.0246, 0.9303], ["O", 0.4863, 0.6466, 0.9195], ["Si", 0.9511, 0.1879, 0.7937], ["Si", 0.2375, 0.7034, 0.727], ["Si", 0.3757, 0.4907, 0.9018], ["O", 0.5258, 0.2585, 0.8104], ["O", 0.1629, 0.602, 0.6538], ["Si", 0.3106, 0.3715, 0.8477], ["O", 0.4697, 0.3535, 0.6443], ["Si", 0.9583, 0.9723, 0.8323], ["O", 0.3151, 0.6515, 0.6049], ["O", 0.8442, 0.9147, 0.6461], ["O", 0.1742, 0.537, 0.7364], ["O", 0.1723, 0.0316, 0.9245], ["O", 0.5016, 0.3549, 0.7585], ["O", 0.6683, 0.326, 0.9685], ["Si", 0.0384, 0.5753, 0.6763], ["O", 0.7471, 0.5264, 0.9175], ["O", 0.516, 0.134, 0.6459], ["O", 0.1652, 0.7593, 0.832], ["Si", 0.2888, 0.9918, 0.763], ["O", 0.0935, 0.9531, 0.84], ["Si", 0.9969, 0.3208, 0.8494], ["O", 0.0311, 0.643, 0.9271], ["O", 0.3637, 0.1592, 0.6051], ["O", 0.398, 0.5652, 0.6486], ["O", 0.7525, 0.7997, 0.7671], ["O", 0.9602, 0.0802, 0.912], ["O", 0.3749, 0.0249, 0.8391], ["O", 0.2285, 0.8241, 0.7474], ["O", 0.9487, 0.4492, 0.9663], ["O", 0.6905, 0.853, 0.6033], ["Tm", 0.0216, 0.8181, 0.7266], ["Si", 0.8881, 0.6562, 0.9314], ["Si", 0.1993, 0.4119, 0.7522], ["O", 0.4619, 0.0965, 0.7647], ["O", 0.1597, 0.8313, 0.6027], ["O", 0.9869, 0.5656, 0.7958], ["Tm", 0.6359, 0.5327, 0.7347], ["O", 0.5152, 0.5268, 0.6039], ["Si", 0.2956, 0.0326, 0.9441], ["O", 0.0105, 0.19, 0.6987], ["O", 0.6499, 0.3334, 0.6053], ["O", 0.3968, 0.7846, 0.7142], ["O", 0.6401, 0.8097, 0.9646], ["O", 0.2566, 0.6114, 0.8054], ["O", 0.5887, 0.2628, 0.8656], ["O", 0.345, 0.2427, 0.85], ["O", 0.1475, 0.3247, 0.602], ["Si", 0.8407, 0.5295, 0.7794], ["O", 0.7345, 0.3558, 0.7738], ["O", 0.9654, 0.4148, 0.6893], ["Si", 0.7109, 0.7199, 0.7982], ["O", 0.8357, 0.7119, 0.604], ["O", 0.1378, 0.3021, 0.8502], ["O", 0.614, 0.8471, 0.6784], ["O", 0.2177, 0.4704, 0.9062], ["Si", 0.216, 0.9257, 0.8268], ["O", 0.0275, 0.3083, 0.6477], ["Tm", 0.579, 0.3216, 0.9076], ["O", 0.9879, 0.9922, 0.6014], ["Tm", 0.3177, 0.9479, 0.6309], ["O", 0.0087, 0.0832, 0.8053], ["O", 0.4028, 0.5097, 0.8676], ["O", 0.8977, 0.0136, 0.8585], ["Tm", 0.8512, 0.9585, 0.6883], ["O", 0.9871, 0.0013, 0.9638], ["O", 0.6933, 0.9828, 0.8951], ["Si", 0.7696, 0.6021, 0.6774], ["O", 0.0482, 0.4906, 0.8451], ["O", 0.6835, 0.9211, 0.7275], ["O", 0.6727, 0.6159, 0.6521], ["O", 0.2079, 0.8816, 0.9638], ["O", 0.0926, 0.0108, 0.6971], ["O", 0.8514, 0.6587, 0.9655], ["Si", 0.4693, 0.2024, 0.8423], ["O", 0.8102, 0.0811, 0.7739], ["Si", 0.8433, 0.8602, 0.6157], ["Si", 0.0044, 0.9803, 0.9304], ["O", 0.7323, 0.5806, 0.7941], ["O", 0.2093, 0.2912, 0.7329], ["O", 0.5329, 0.6364, 0.7173], ["O", 0.8083, 0.1702, 0.9671], ["O", 0.4127, 0.3702, 0.9109], ["O", 0.8372, 0.7465, 0.698], ["O", 0.9177, 0.6095, 0.6641], ["O", 0.3461, 0.1647, 0.9665], ["Si", 0.5484, 0.7858, 0.7087], ["O", 0.9012, 0.2405, 0.8761], ["O", 0.4315, 0.0709, 0.9234], ["O", 0.547, 0.687, 0.8029], ["O", 0.4057, 0.8241, 0.6474], ["O", 0.8224, 0.8217, 0.8208], ["O", 0.4975, 0.9844, 0.6033], ["Si", 0.1119, 0.1244, 0.722], ["O", 0.997, 0.4609, 0.6042], ["O", 0.9075, 0.8131, 0.9215], ["O", 0.6786, 0.4658, 0.6967], ["O", 0.5038, 0.9872, 0.9688], ["O", 0.8517, 0.1773, 0.6039], ["O", 0.3495, 0.4255, 0.8158], ["Si", 0.1123, 0.6026, 0.8197], ["Si", 0.7934, 0.9548, 0.7535], ["Si", 0.3199, 0.6553, 0.6387], ["O", 0.0673, 0.3185, 0.7736], ["Si", 0.9465, 0.2633, 0.6778], ["O", 0.9077, 0.2502, 0.8199], ["Si", 0.5538, 0.2673, 0.7776], ["Si", 0.5146, 0.5195, 0.6377], ["O", 0.1182, 0.6932, 0.7026], ["Si", 0.5115, 0.2524, 0.6261], ["Si", 0.7981, 0.3097, 0.9546]]}, "definitions": "The barrier for holes is the channel's valence edge less the insulator's, and that for electrons is the insulator's conduction edge less the channel's. By our own rule, the glass's valence edge passes over one filled level for every 20 anions, which in oxides usually puts it 0.2 to 0.7 eV under the highest, and with nitrogen can put it further. Its conduction edge passes over up to as many empty levels that are spread over fewer than ten atoms.", "run_times": ["r²SCAN and HSE06 on the channel's crystal in our DFT code (8 atoms): 8 s on 16 vCPUs (Intel Xeon).", "melt, quench and vibrations of the glass with PET-MAD, 6 runs (116 atoms): 1,670 to 2,416 s each on 4 vCPUs (AMD EPYC, Intel Xeon).", "r²SCAN relaxation of the glass in our DFT code, 6 runs (116 atoms): 146 to 759 s each on 16 vCPUs (AMD EPYC, Intel Xeon).", "levels of the glass in our DFT code, once with HSE06 and twice with dielectric-dependent PBE0, 6 runs (116 atoms): 254 to 1,258 s each on 16 vCPUs (AMD EPYC, Intel Xeon).", "melt and quench of the insulator on the channel with PET-MAD, 10 runs (296 atoms): 1,083 to 3,422 s each on 16 vCPUs (AMD EPYC).", "r²SCAN relaxation of the stack in our DFT code, 10 runs (392 atoms): 172 to 1,094 s each on 16 vCPUs (AMD EPYC, Intel Xeon)."]}